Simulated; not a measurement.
{"formula": "Sn4PTe2Se", "space_group": "P2/m", "property": "relaxed structure and formation energy", "method": {"name": "r²SCAN+rVV10", "program": "our DFT code"}, "notes": ["A learned potential took the relaxation's first steps, and DFT finished it. No distortion of lower symmetry was looked for, except any that an order of spins or orbitals brings, so the crystal may be unstable against one.", "The values with spin–orbit coupling rest on a further run, with no atom moved. All the others leave it out. In our tests on six compounds, our DFT code and VASP differed by 0.01 eV per atom on average in the coupling's effect on the formation energy.", "The hull is built from a list of measured and predicted phases of these elements, in the same method. Most of those were relaxed by a learned potential and then loosely by DFT, which in a few left the potential's cell as it was.", "The states at the Fermi level are averaged over about 0.1 eV.", "A label such as Sn1 counts that element's sites, in the structure's order.", "Our list of phases has no other structure of this formula, so none was compared."], "structure": {"cell": {"a": 7.396, "b": 4.215, "c": 7.439, "beta": 109.1}, "sites": [["Sn", "2m", 0.2475, 0, 0.7735], ["Sn", "2n", 0.2297, 0.5, 0.2208], ["P", "1a", 0, 0, 0], ["Te", "1f", 0, 0.5, 0.5], ["Te", "1g", 0.5, 0, 0.5], ["Se", "1e", 0.5, 0.5, 0]], "relaxed_in": "r²SCAN+rVV10", "before_relaxation": {"source": "a calculated one from the Alexandria database", "space_group": "P2/m", "cell": {"a": 7.462, "b": 4.279, "c": 7.501, "beta": 109.18}, "sites": [["Sn", "2m", 0.2479, 0, 0.7735], ["Sn", "2n", 0.2294, 0.5, 0.22], ["P", "1a", 0, 0, 0], ["Te", "1f", 0, 0.5, 0.5], ["Te", "1g", 0.5, 0, 0.5], ["Se", "1e", 0.5, 0.5, 0]]}}, "values": {"formation_energy_eV_per_atom": -0.214, "energy_above_hull_meV_per_atom": 63, "cohesive_energy_eV_per_atom": 3.35, "band_gap_eV": 0.0, "states_at_fermi_level_per_eV_per_atom": 0.31, "unenhanced_sommerfeld_coefficient_mJ_per_K2_per_mol_of_atoms": 0.74, "density_g_per_cm3": 6.36, "volume_Å3_per_atom": 27.4, "magnetic_order": "none", "formation_energy_with_spin_orbit_eV_per_atom": -0.204, "band_gap_with_spin_orbit_eV": 0.0, "states_at_fermi_level_with_spin_orbit_per_eV_per_atom": 0.33, "dimensions_of_bonding": 3, "is_polar": false, "nearest_neighbours_Å": {"Sn–P": 2.86, "Sn–Se": 2.95, "Sn–Te": 3.08}, "neighbours": {"Sn1": "1 P at 2.87 Å, 2 Se at 2.95 Å and 3 Te (2 at 3.08 and 1 at 3.18 Å) [SnPSe₂Te₃ octahedron, angles 86 to 94°]", "Sn2": "2 P at 2.86 Å, 1 Se at 2.97 Å and 3 Te (1 at 3.08 and 2 at 3.17 Å) [SnP₂SeTe₃ octahedron, angles 83 to 95°]", "P": "6 Sn (4 at 2.86 and 2 at 2.87 Å)", "Te1": "6 Sn at 3.08 Å", "Te2": "6 Sn (4 at 3.17 and 2 at 3.18 Å)", "Se": "6 Sn (4 at 2.95 and 2 at 2.97 Å)"}, "shortest_distances_of_other_pairs_Å": {"Sn–Sn": 3.88}, "lowest_mixture_of_other_formulas": [{"formula": "SnTe", "space_group": "Fm-3m", "share_of_atoms": 0.5, "formation_energy_eV_per_atom": -0.283, "structure_is_from": "the Materials Project"}, {"formula": "SnP", "space_group": "P-3", "share_of_atoms": 0.25, "formation_energy_eV_per_atom": -0.064, "structure_is_from": "our own calculations"}, {"formula": "SnSe", "space_group": "Pnma", "share_of_atoms": 0.25, "formation_energy_eV_per_atom": -0.478, "structure_is_from": "the Materials Project"}], "energy_above_that_mixture_meV_per_atom": 63}, "notes_on_the_results": {"notes": ["Through its 1 P, 3 Te and 2 Se, Sn1 shares edges with 12 Sn, and corners with 6 Sn (Sn–P/Se/Te–Sn 180°). Through its 2 P, 3 Te and 1 Se, Sn2 shares edges with 12 Sn, and corners with 6 Sn (Sn–P/Se/Te–Sn 180°).", "The formation energy is relative to grey Sn, black P (measured enthalpies usually start from red P or else from white P, which lies higher), trigonal Te and trigonal Se.", "No lower state came from starting with parallel or opposed spins."], "on_the_method": {"known_error": "On compounds with a large volume per atom in our tests, it missed measured formation enthalpies by 0.06 eV per atom and volumes by 1.7% on average. Its competing phases and elements may have used any of our builds. Put on one zero, their energies agreed within 0.13 meV per atom in nine of ten, but about one magnetic run in fifty ended in another state."}}, "run_times": {"relaxation_and_ground_state": ["The learned potential PET-MAD, first guess at the structure, which DFT may not use (8 atoms): 9 s on 4 vCPUs (AMD EPYC).", "Our DFT code, r²SCAN+rVV10 single point, 3 runs (8 atoms): from 16 s (144 k-points, light settings) to 18 s (160 k-points, light settings) on 4 vCPUs (Intel Xeon), summing to 51 s.", "Our DFT code, r²SCAN+rVV10 single point, 7 runs: from 7 s (8 atoms, 384 k-points) to 12 s (16 atoms, 80 k-points, spin-polarised, light settings) on 16 vCPUs (Intel Xeon), summing to 74 s.", "Our DFT code, r²SCAN+rVV10 relaxation, 2 runs (8 atoms, 5 steps): 11 s (168 k-points) and 18 s (384 k-points) on 16 vCPUs (Intel Xeon).", "Our DFT code, r²SCAN+rVV10 single point with band energies (8 atoms, 224 k-points, bands at 311 k-points): 18 s on 16 vCPUs (Intel Xeon).", "Our DFT code, r²SCAN+rVV10 single point with density of states (8 atoms, 80 k-points, 640-point k-mesh for the density of states): 8 s on 16 vCPUs (Intel Xeon).", "Our DFT code, r²SCAN+rVV10+SOC single point with density of states (8 atoms, 80 k-points, 640-point k-mesh for the density of states): 26 s on 16 vCPUs (Intel Xeon).", "Together these used 45 vCPU-minutes."]}}